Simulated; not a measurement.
{"formula": "HfPt9Ga2", "space_group": "P4/mmm", "property": "optical response and colour of a metal", "method": {"name": "r²SCAN", "program": "dft", "known_error": "In our tests on 21 metals, its reflectance near 633 nm missed the measured one by 4 percentage points in the median, but by 19 to 28 in copper, TiN and AuAl₂, and in an earlier test by 38 in VN."}, "notes": ["The spectrum is that of independent particles, without local fields or spin–orbit coupling. The free electrons' damping isn't calculated, but taken as 0.1 eV. The transitions between bands are smeared by 0.1 eV, and their lifetimes, which would smooth peaks and dips, are left out.", "A reflectance is a flat surface's at normal incidence, and the colour is that of its mirror reflection in daylight. They and ε are means over polarisations. The film is free-standing and has that mean ε, and the sunlight is AM1.5G. The sphere is far smaller than the wavelength, and a value for a range is a mean over photon energy.", "The lowest plasmon is taken as the first energy at which ε₁ rises through zero with an ε₂ under 2, or under 5 if that zero is sharp. The strongest peak of energy loss can lie far higher. Over 8 eV ε₁ often grazes zero, so the plasmon can be many eV wide, and another zero could have counted. Its energy hasn't been tested against measurement."], "structure": {"cell": {"a": 3.952, "c": 11.777}, "sites": [["Hf", "1a", 0, 0, 0], ["Pt", "1c", 0.5, 0.5, 0], ["Pt", "2e", 0, 0.5, 0.5], ["Pt", "2h", 0.5, 0.5, 0.3352], ["Pt", "4i", 0, 0.5, 0.1698], ["Ga", "2g", 0, 0, 0.3398]], "relaxed_in": "r²SCAN", "starting_structure": "a calculated one, made by putting other elements into a structure from the Materials Project or the Crystallography Open Database and relaxing it with the learned potential PET-OMat"}, "values": {"unscreened_plasma_energy_of_free_electrons_eV": 3.52, "least_unscreened_plasma_energy_over_polarisations_eV": 3.39, "polarisation_of_plasmon_and_onset": "none, as they are those of the mean ε", "lowest_plasmon_eV": 21.42, "interband_onset_eV": null, "reflectance_percent": {"450 nm": 64, "550 nm": 61, "633 nm": 57, "650 nm": 57}, "permittivity_at_633_nm": {"ε1": 17, "ε2": 32}, "interband_ε2": {"0.5 eV": 23, "0.75 eV": 26, "1 eV": 27, "1.25 eV": 26, "1.5 eV": 25, "2 eV": 33, "3 eV": 20, "5 eV": 10}, "colour_CIELAB": {"L*": 82, "a*": -1, "b*": -3, "C*": 3}, "sunlight_absorbed_by_an_opaque_piece_percent": 43, "daylight_through_a_10_nm_film_percent": 11, "width_of_hyperbolic_range_eV": 0.0, "absorption_of_a_small_sphere_in_water_um2_per_um3": {"400 to 700 nm": 8.3, "700 to 1350 nm": 3.3}, "mean_interband_ε2_from_800_to_2500_nm": 26}, "ground_state": {"method": "r²SCAN", "program": "dft", "energy_above_hull_meV_per_atom": 4, "magnetic_order": "none"}, "notes_on_the_results": {"notes": ["The free electrons' plasma energy is 3.52 eV (3.6 across c and 3.4 along c). The mean ε₁ first rises through zero at 0.57 eV, but with an ε₂ of 32 that is too damped to count as a plasmon. The lowest zero that is sharp, or has little loss, is the plasmon at 21.42 eV.", "Up to 8 eV, the mean ε₂ of the transitions between bands has a local peak of 38 at 2.2 eV. It is already over 1 at 0.3 eV, the lowest energy that is looked at, so no onset is given. A clear window, in which it stays under 1 just above the plasmon, is looked for only where the plasmon lies under 5 eV.", "The absorption of a small sphere of it in water has no strong, clear peak between 0.5 and 5 eV, but rises to 54 μm² per μm³ by 5 eV. The sphere's plasmon needs ε₁ near −3.5 and a small ε₂.", "From 6.50 eV to 6.82 eV, ε₁ is negative for one polarisation and positive for another, and that is the widest of several such stretches. But to count as hyperbolic it has to be larger in size than ε₂ in both, and no such range is 0.05 eV wide. Within that stretch it comes nearest at 6.60 eV, where ε is −0.58 + 6.6i across c and 0.33 + 6.4i along c."]}, "run_times": {"this_property": ["r²SCAN single point with independent-particle optics (12 atoms, 324 k-points, 162-point k-mesh for the optics, 214 bands, k·p interpolation between the k-points): 2.6 min on 4 vCPUs (AMD EPYC)."]}}